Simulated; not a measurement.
{"formula": "TiCu4", "space_group": "Pnma", "property": "orbital make-up of the electronic states", "method": {"name": "r²SCAN, with Löwdin's projections of the states", "program": "our DFT code", "known_error": "In our tests on 61 crystals, our DFT code and VASP agreed within 0.05 eV on a centre and 1 point on a share nine times in ten, but another choice of orbitals often changes a share by 10 to 60% of itself, and typically moves a centre by 0.1 eV, or by 0.3 for an early metal's d and 0.7 for a metal's p."}, "notes": ["Our DFT code projects the states on free atoms' orbitals, made orthogonal by Löwdin's method, and our own script averages over energy, so counts and shares are approximate.", "A shell's centre is the mean energy of the middle 80% of its filled states, over all its element's atoms, and its marks are the means around their 10% and 90% points. Its count includes its share of the bonds, so a formally empty shell has one too.", "Energies are from the Fermi level, and states are counted down to −12 eV, or −17 for Ti 3d. A shell may have gaps between its marks, so its centre is a mean and needn't be a level. Weight in a distant band can pull a mark far out, and the centre too.", "Densities of states are of both spins, and are converged to about 5%, except beside narrow peaks and in dips. Those at the Fermi level are averaged over about 0.1 eV, so beside a steep edge they take in its tail.", "The rest of the states lies in shells that aren't named, such as most elements' outer s, or in no orbital, as between the atoms. Most metals' empty p shells aren't projected on, so their neighbours' counts and shares take in part of that weight."], "values": {"filled_shells": {"Ti 3d": {"electrons_per_atom": 3.1, "centre_eV": -2.24, "lower_mark_eV": -5.1, "upper_mark_eV": -0.3}, "Cu 3d": {"electrons_per_atom": 9.7, "centre_eV": -3.42, "lower_mark_eV": -4.7, "upper_mark_eV": -2.2}}, "states_at_the_fermi_level_per_eV_per_atom": 0.46, "mean_states_per_eV_per_atom_in_ranges_from_the_fermi_level": {"−1.5 to 0 eV": 0.51, "−0.3 to 0 eV": 0.39, "0 to 0.3 eV": 0.39, "0 to 1.5 eV": 0.74}, "shares_at_the_fermi_level_percent": {"Ti 3d": 52, "Cu 3d": 17, "the rest": 31}, "states_at_the_fermi_level_per_eV_per_atom_of_its_element": {"Ti 3d": 1.2, "Cu 3d": 0.099}}, "structure": {"cell": {"a": 4.481, "b": 4.296, "c": 12.811}, "sites": [["Ti", "4c", 0.1518, 0.25, 0.0969], ["Cu", "4c", 0.1519, 0.25, 0.2995], ["Cu", "4c", 0.1591, 0.25, 0.503], ["Cu", "4c", 0.1743, 0.25, 0.702], ["Cu", "4c", 0.181, 0.25, 0.8951]], "relaxed_in": "r²SCAN", "starting_structure": "a calculated one from the Materials Project"}, "ground_state": {"method": "r²SCAN", "program": "our DFT code", "energy_above_hull_meV_per_atom": 0, "magnetic_order": "none"}, "notes_on_the_results": {"notes": ["Within 1.5 eV of the Fermi level the density of states, per eV and atom and averaged over about 0.1 eV, is highest (1.27) at +1.35 eV. Within 1.5 eV of the Fermi level it is lowest (0.29) at +0.30 eV."]}, "run_times": {"this_property": ["Our DFT code, r²SCAN single point with density of states (20 atoms, 192 k-points, 1,125-point k-mesh for the density of states): 40 s on 16 vCPUs (AMD EPYC)."]}}